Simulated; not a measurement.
{"formula": "ScF3", "space_group": "P6/mmm", "property": "Seebeck coefficient against doping and temperature", "of": {"carriers": "holes"}, "method": {"name": "Boltzmann equation at a constant relaxation time, on r²SCAN's bands with spin–orbit coupling", "program": "The DFT code and BoltzTraP2 26.3.1", "known_error": "In our only tests with gaps over 1 eV in r²SCAN, on three oxides and TiCoSb, whose gaps reach 2.2 eV, it fell short of all 14 measured coefficients, typically by a third."}, "notes": ["BoltzTraP2 interpolated the bands from 69 k-points that symmetry leaves distinct, and misses further points near the edges by about 3 meV.", "Each mass is that of one parabolic band with as many holes and the same conductivity or Seebeck coefficient.", "The values without an axis are for grains of all orientations side by side.", "While one sign of carrier conducts, the coefficient depends on how the relaxation time changes with energy, and not on its length. The second set of values has scattering in proportion to the density of states, which in doped crystals missed measurements by more, nearly always falling short, and sometimes had the wrong sign.", "Doping only moves the Fermi level in the static crystal's bands, which is crude at 10²¹ per cm³. Phonon drag and polarons are left out, and whether the crystal can be so doped or so heated isn't calculated.", "The remaining notes are on the crystal's structure and ground state.", "A real form can lie above another if it is made at high pressure or temperature. DFT can also misrank two forms, as r²SCAN puts rutile above anatase, and hcp Co above bcc.", "The gap of a halide in r²SCAN is typically 25 to 35% too narrow, by our tests."], "caution": "Some of these results are doubtful; see the notes after them.", "structure": {"cell": {"a": 7.832, "c": 4.031}, "sites": [["Sc", "3f", 0.5, 0, 0], ["F", "3g", 0.5, 0, 0.5], ["F", "6l", 0.2141, 0.4282, 0]], "relaxed_in": "r²SCAN", "starting_structure": "a measured one from the Crystallography Open Database"}, "values": {"net_doping_per_cm3": [1e+18, 1e+19, 1e+20, 1e+21], "seebeck_coefficient_microvolt_per_K": {"300 K": [774, 576, 378, 185], "600 K": [834, 636, 438, 239], "900 K": [870, 672, 474, 276]}, "seebeck_coefficient_with_scattering_by_density_of_states_microvolt_per_K": {"300 K": [737, 539, 345, 171], "600 K": [814, 616, 418, 221], "900 K": [843, 645, 446, 248]}, "seebeck_coefficient_by_axis_microvolt_per_K": {"a": {"300 K": [771, 572, 375, 183], "600 K": [827, 629, 430, 232], "900 K": [870, 672, 474, 277]}, "c": {"300 K": [777, 578, 381, 187], "600 K": [838, 640, 441, 243], "900 K": [870, 672, 473, 275]}}, "conductivity_over_relaxation_time_1e18_per_ohm_m_s": {"300 K": [0.0062, 0.062, 0.62, 6.0], "600 K": [0.0057, 0.057, 0.57, 5.6], "900 K": [0.005, 0.05, 0.5, 4.9]}, "conductivity_over_relaxation_time_by_axis_1e18_per_ohm_m_s": {"a": {"300 K": [0.0034, 0.034, 0.34, 3.3], "600 K": [0.003, 0.03, 0.3, 2.9], "900 K": [0.0026, 0.026, 0.26, 2.5]}, "c": {"300 K": [0.012, 0.12, 1.2, 12], "600 K": [0.011, 0.11, 1.1, 11], "900 K": [0.0099, 0.099, 0.98, 9.7]}}, "fermi_level_below_the_valence_band_top_eV": {"300 K": [-0.17, -0.11, -0.05, 0.02], "600 K": [-0.39, -0.27, -0.15, -0.02], "900 K": [-0.62, -0.45, -0.27, -0.08]}, "conductivity_mass_in_electron_masses": {"300 K": [4.5, 4.5, 4.6, 4.7], "600 K": [5.0, 5.0, 5.0, 5.1], "900 K": [5.6, 5.6, 5.6, 5.8]}, "seebeck_mass_in_electron_masses": {"300 K": [8.8, 8.8, 8.8, 8.5], "600 K": [7.0, 7.0, 7.0, 6.7], "900 K": [6.2, 6.2, 6.2, 6.0]}, "highest_power_factor_over_relaxation_time_1e10_W_per_m_K2_s": {"300 K": 21, "600 K": 32, "900 K": 37}, "doping_at_that_power_factor_per_cm3": {"300 K": 1e+21, "600 K": 1e+21, "900 K": 1e+21}, "seebeck_coefficient_at_that_power_factor_microvolt_per_K": {"300 K": 185, "600 K": 239, "900 K": 276}, "gap_of_these_bands_eV": 6.97}, "ground_state": {"method": "r²SCAN", "program": "dft", "energy_above_hull_meV_per_atom": 9, "magnetic_order": "none"}, "notes_on_the_results": {"notes": ["The bands have a gap of 6.97 eV, against a gap of 6.99 eV without spin–orbit coupling.", "Within 0.3 eV of their top, the valence bands have maxima at A (one valley), at A (one valley, shared by 2 bands, 0.02 eV lower) and at H (2 valleys, 0.19 eV lower). Valleys with a barrier of under 15 meV between them count as one.", "The highest power factor is sought among the dopings of 10¹⁷ to 10²¹ per cm³ that give the coefficient the carriers' own sign, and leave the Fermi level within 0.5 eV of the gap. At 300, 600 and 900 K it is still rising at one of those limits.", "The remaining notes are on the crystal's structure and ground state.", "The crystal lies 9 meV per atom above another structure of this formula, a measured one (COD 4127282) in space group Pm-3m."]}, "run_times": {"this_property": ["r²SCAN+SOC single point with band energies, 2 runs (12 atoms, 54 k-points): 9 s (bands at 25 k-points) and 14 s (bands at 84 k-points) on 16 vCPUs (AMD EPYC).", "BoltzTraP2, band interpolation and Boltzmann transport (12 atoms, 25 bands, 69 irreducible k-points): 6 s on 4 vCPUs (AMD EPYC).", "BoltzTraP2, band interpolation and search for valleys (12 atoms, 25 bands, 69 irreducible k-points): 2 s on 4 vCPUs (AMD EPYC).", "Together these used 6.7 vCPU-minutes."]}}